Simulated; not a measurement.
{"formula": "In3Ga3Sn", "space_group": "R-3", "property": "optical response and colour of a metal", "method": {"name": "r²SCAN", "program": "dft", "known_error": "In our tests on 21 metals, its reflectance near 633 nm missed the measured one by 4 percentage points in the median, but by 19 to 28 in copper, TiN and AuAl₂, and in an earlier test by 38 in VN."}, "notes": ["The spectrum is that of independent particles, without local fields or spin–orbit coupling. The free electrons' damping isn't calculated, but taken as 0.1 eV. The transitions between bands are smeared by 0.1 eV, and their lifetimes, which would smooth peaks and dips, are left out.", "A reflectance is a flat surface's at normal incidence, and the colour is that of its mirror reflection in daylight. They and ε are means over polarisations. The film is free-standing and has that mean ε, and the sunlight is AM1.5G. The sphere is far smaller than the wavelength, and a value for a range is a mean over photon energy.", "The lowest plasmon is taken as the first energy at which ε₁ rises through zero with an ε₂ under 2, or under 5 if that zero is sharp. The strongest peak of energy loss can lie far higher. Over 8 eV ε₁ often grazes zero, so the plasmon can be many eV wide, and another zero could have counted. Its energy hasn't been tested against measurement.", "The remaining notes are on the crystal's structure and ground state.", "r²SCAN puts grey tin, the reference for Sn, about 0.1 eV per atom too far below white tin, the metal (against the real difference in Mehl et al., arXiv:2010.07168). So a metal's formation energy can be about 0.1 eV too high for each Sn atom, as our fit to measured intermetallics also finds, with a wide scatter. That changes its energy above the hull only where elemental Sn is a competing phase."], "caution": "The crystal's structure or ground state is in some doubt; see the notes after the results.", "values": {"unscreened_plasma_energy_of_free_electrons_eV": 6.3, "least_unscreened_plasma_energy_over_polarisations_eV": 5.49, "polarisation_of_plasmon_and_onset": "across c", "lowest_plasmon_eV": 12.27, "interband_onset_eV": null, "reflectance_percent": {"450 nm": 87, "550 nm": 87, "633 nm": 86, "650 nm": 86}, "permittivity_at_633_nm": {"ε1": -43, "ε2": 26}, "interband_ε2": {"0.5 eV": 220, "0.75 eV": 135, "1 eV": 95, "1.25 eV": 72, "1.5 eV": 53, "2 eV": 24, "3 eV": 6.6, "5 eV": 1.6}, "plasmonic_quality_−ε1/ε2_at_633_nm": 1.7, "colour_CIELAB": {"L*": 95, "a*": 0, "b*": 0, "C*": 0}, "sunlight_absorbed_by_an_opaque_piece_percent": 14, "daylight_through_a_10_nm_film_percent": 11, "width_of_hyperbolic_range_eV": 0.0, "absorption_of_a_small_sphere_in_water_um2_per_um3": {"400 to 700 nm": 4.2, "700 to 1350 nm": 1.2}, "mean_interband_ε2_from_800_to_2500_nm": 106}, "structure": {"cell": {"a": 8.206, "c": 17.119}, "sites": [["In", "18f", 0.1119, 0.2544, 0.4214], ["Ga", "18f", 0.1269, 0.28, 0.9465], ["Sn", "6c", 0, 0, 0.1794]], "relaxed_in": "r²SCAN", "starting_structure": "a calculated one from the Alexandria database"}, "ground_state": {"method": "r²SCAN", "program": "dft", "energy_above_hull_meV_per_atom": 108, "magnetic_order": "none"}, "notes_on_the_results": {"notes": ["The free electrons' plasma energy is 6.30 eV (6.7 across c and 5.5 along c). The plasmon is given for light polarised across c, where the crystal conducts best. With the transitions between bands, the lowest plasmon lies at 12.27 eV, where that polarisation's ε₁ rises through zero and ε₂, with the free electrons' part, is 0.13.", "For light polarised across c, the ε₂ of the transitions between bands is already over 1 at 0.3 eV, the lowest energy that is looked at, so no onset is given. A clear window, in which it stays under 1 just above the plasmon, is looked for only where the plasmon lies under 5 eV.", "At 633 nm, depending on the polarisation, it reflects 87% across c and 85% along c, a contrast of 2 points.", "The absorption of a small sphere of it in water has no strong, clear peak between 0.5 and 5 eV, but rises to 79 μm² per μm³ by 5 eV. The sphere's plasmon needs ε₁ near −3.5 and a small ε₂.", "The remaining notes are on the crystal's structure and ground state.", "The crystal's relaxation moved far from the starting structure.", "Started from a learned potential's guess instead, DFT relaxes the crystal into another form, with space group R-3 and 25.58 Å³ per atom, which is 6 meV per atom lower, and which the energy above the hull doesn't count."]}, "run_times": {"this_property": ["r²SCAN single point with independent-particle optics (14 atoms, 162 k-points, 187 bands, k·p interpolation between the k-points): 1.9 min on 4 vCPUs (AMD EPYC)."]}}